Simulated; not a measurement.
{"formula": "PtAu4", "space_group": "I4/m", "property": "plasma frequency and Fermi velocity", "method": {"name": "r²SCAN", "program": "The DFT code and BoltzTraP2 26.3.1", "known_error": "In our tests on 28 metals, its plasma frequencies missed the measured ones by 13% in the median and were mostly too high, most of all in the magnets Fe and FeSn, at 1.7 and 2.6 times the measured."}, "notes": ["BoltzTraP2 interpolated the bands from 914 irreducible k-points. The sums over the Fermi surface are at 300 K, without spin–orbit coupling. The plasma frequency is Drude's, unscreened. All electrons are taken to have one mean free path λ, which isn't calculated. Correlations that make electrons heavier are left out."], "values": {"plasma_frequency_eV": 7.22, "rms_fermi_velocity_1e5_m_per_s": 10.6, "resistivity_times_mean_free_path_1e-16_ohm_m2": 10.2, "lowest_plasma_frequency_eV": 7.08, "highest_plasma_frequency_eV": 7.3, "resistivity_times_mean_free_path_along_best_axis_1e-16_ohm_m2": 9.97, "resistivity_times_mean_free_path_along_worst_axis_1e-16_ohm_m2": 10.7}, "structure": {"cell": {"a": 6.437, "c": 4.104}, "sites": [["Pt", "2a", 0, 0, 0], ["Au", "8h", 0.2018, 0.3988, 0]], "relaxed_in": "r²SCAN", "starting_structure": "a calculated one from the Alexandria database"}, "ground_state": {"method": "r²SCAN", "program": "dft", "energy_above_hull_meV_per_atom": 22, "magnetic_order": "none"}, "notes_on_the_results": {"notes": ["The plasma frequency is 7.30 eV in the ab plane and 7.08 along c, with a root mean square of 7.22. On their own k-mesh, these sums have 0.30 states per eV and atom at the Fermi level.", "The resistivity times λ is 9.97 × 10⁻¹⁶ Ω m² in the ab plane and 10.7 along c, with a harmonic mean of 10.2."]}, "run_times": {"this_property": ["r²SCAN single point with band energies, 4 runs (5 atoms, 500 k-points): from 9 s (bands at 352 k-points) to 26 s (bands at 320 k-points) on 4 vCPUs (AMD EPYC), summing to 73 s.", "r²SCAN single point with band energies (5 atoms, 500 k-points, bands at 914 k-points): 12 s on 16 vCPUs (AMD EPYC).", "BoltzTraP2, band interpolation and Boltzmann transport, 3 runs (5 atoms, 4 bands): from 10 s (125 irreducible k-points) to 14 s (914 irreducible k-points) on 4 vCPUs (AMD EPYC), summing to 34 s.", "Together these used 10 vCPU-minutes."]}}